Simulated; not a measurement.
{"material": "amorphous Si₂₃Ge₁₁Te₆₆", "family": "selector and phase-change alloys", "design": {"base": "Te", "second": "Ge", "second_percent": 11, "third": "Si", "third_percent": 23, "fourth": null, "fourth_percent": 0}, "nominal_atomic_percent": {"Ge": 11.0, "Si": 23.0, "Te": 66.0}, "method": "One cell of this glass, which learned potentials quenched from the melt and DFT then relaxed. One cell's values scatter about the glass's. The melts were cooled under a load, which was chosen to bring six trial glasses near their measured densities. So fast a quench leaves more disorder than a real glass has, and the composition may really crystallise or unmix. VASP then calculated the cells in r²SCAN+rVV10 at one k-point, without spin. A cell counts as relaxed if no force is over 0.15 eV/Å. A learned potential proposes how the ions follow a strain or a field, and directions in which it slides are pinned. That can leave one cell's modulus a fifth too high. The moduli are Voigt's averages, an upper bound. Neighbours are counted within 0.4 Å of the sum of their covalent radii but not across four-membered rings, and their means are over the atoms. The mean bond length averages each kind of bond's median. The formation energy is from the elements' crystals and molecules, whose runs had their own cutoff and k-meshes, with no correction. The electrons' responses are plain r²SCAN's. The spectrum is of independent electrons on a finer mesh, with the empty bands raised by HSE06's shift. Tauc's line is fitted where α is 100,000 to 400,000 per cm. The index is at 1550 nm, from that spectrum alone. The index leaves out the defects' absorption, below the Tauc gap or under 0.25 eV in r²SCAN. A nearly gapless cell's index can be a fifth from the others'.", "check_against_measurements": {"summary": "Against measurements on chalcogenide films and glasses, this method's mean error, and its root-mean-square error in a change, were: density 3% low and 4% (32 cases, and 1 with no value); Young's modulus 14% low and 20% (32 cases); index 7% high and 11% (18 cases); dielectric constant κ 4% high and 24% (8 cases, and 2 with no value); Tauc gap 22% low and 29% (27 cases). Over amorphous materials of all sorts, they were 1% high and 2% for 50 bond lengths, and 1% high and 13% for 53 coordination numbers. Between like materials the Tauc gap did no better than predicting no change. There were too few cases to judge dielectric constant κ. No formation energy or thermal conductivity was compared.", "properties": {"density": {"bar": "met", "least_change_taken_as_resolved": "10%"}, "Young's modulus": {"bar": "missed, with an error in a change of 20%, against a bar of 13% and 44% for predicting no change", "least_change_taken_as_resolved": "22%"}, "refractive index": {"bar": "missed, with an error in a change of 11%, against a bar of 3.5% and 22% for predicting no change", "least_change_taken_as_resolved": "13%"}, "mean bond length": {"bar": "missed, with an error in a change of 2.7% among films, against a bar of 2% and 22% for predicting no change", "least_change_taken_as_resolved": "4%"}, "mean coordination number": {"bar": "missed, with an error in a change of 13% (15% among films), against a bar of 10% and 69% for predicting no change", "least_change_taken_as_resolved": "17%"}}, "failed": {"Tauc gap, between like materials": "an error in a change of 29%, against a bar of 9% and 24% for predicting no change"}}, "atoms_in_the_cell": {"Ge": 11, "Si": 23, "Te": 66}, "density_g_per_cm3": 4.705, "youngs_modulus_gpa": 19.493, "mean_coordination": 2.7, "mean_bond_length_angstrom": 2.578, "formation_energy_ev_per_atom": 0.037, "static_dielectric_constant": 13.575, "refractive_index": 3.446, "tauc_gap_ev": 0.881, "bulk_modulus_gpa": 14.369, "shear_modulus_gpa": 7.651, "electronic_dielectric_constant": 10.004, "hse06_gap_between_levels_at_gamma_ev": 0.81, "failures": [], "structure_from_the_learned_potential": {"cubic_cell_side_angstrom": 15.183, "positions_angstrom": {"Ge": [[11.426, 0.891, 9.202], [6.75, 0.001, 5.237], [12.192, 11.443, 13.887], [14.479, 3.054, 7.208], [15.15, 5.24, 8.345], [8.871, 14.148, 2.158], [0.078, 3.088, 4.834], [13.903, 10.51, 7.731], [12.12, 13.794, 8.466], [11.013, 1.586, 4.718], [8.968, 12.026, 10.695]], "Si": [[8.991, 2.754, 1.569], [3.92, 2.464, 4.366], [8.698, 7.66, 11.283], [0.002, 14.675, 6.159], [1.568, 7.88, 7.572], [1.632, 8.781, 14.286], [5.239, 12.108, 7.597], [6.699, 2.213, 1.424], [4.727, 13.558, 10.373], [13.897, 9.588, 1.439], [14.339, 2.56, 1.465], [4.846, 9.064, 1.212], [0.351, 2.118, 13.776], [3.74, 12.14, 0.036], [5.273, 0.005, 13.607], [0.349, 5.824, 12.271], [8.623, 7.15, 5.195], [11.136, 8.689, 6.492], [14.512, 8.608, 14.523], [13.668, 14.589, 11.71], [8.501, 4.462, 11.074], [0.428, 0.772, 4.237], [5.38, 11.606, 13.649]], "Te": [[9.151, 3.426, 3.971], [1.539, 2.827, 0.703], [14.804, 6.862, 6.308], [13.838, 10.002, 12.493], [11.549, 13.753, 12.833], [5.97, 2.328, 14.188], [5.955, 12.638, 5.283], [13.97, 0.24, 2.415], [2.844, 0.265, 3.743], [5.075, 9.562, 7.783], [0.824, 9.652, 9.174], [4.417, 11.291, 2.272], [14.209, 12.951, 9.767], [9.882, 10.207, 14.173], [2.187, 7.603, 12.108], [9.619, 2.857, 12.69], [6.366, 15.06, 2.484], [5.379, 1.896, 6.373], [10.949, 6.293, 5.668], [1.56, 11.318, 14.295], [9.561, 4.568, 15.117], [7.382, 3.227, 9.195], [2.348, 4.349, 4.95], [6.701, 5.591, 5.821], [6.872, 6.084, 12.119], [2.854, 7.508, 0.922], [13.608, 4.248, 3.196], [11.76, 2.79, 7.301], [4.068, 11.458, 11.498], [7.127, 13.446, 13.618], [13.126, 2.599, 14.422], [4.416, 0.645, 11.328], [0.455, 12.444, 3.289], [8.39, 7.366, 2.678], [13.152, 11.965, 1.071], [3.134, 8.933, 5.856], [8.912, 11.669, 1.609], [10.25, 0.678, 0.814], [12.764, 14.013, 5.967], [12.131, 8.801, 8.778], [3.481, 14.634, 0.117], [14.07, 6.128, 14.352], [5.686, 7.767, 3.206], [9.7, 13.0, 4.263], [7.521, 9.695, 10.464], [13.174, 1.741, 10.906], [10.033, 6.073, 9.832], [0.696, 1.017, 8.059], [6.165, 9.266, 14.212], [12.276, 8.192, 2.775], [5.15, 3.81, 2.592], [13.748, 5.932, 10.458], [1.458, 3.525, 11.968], [12.702, 10.01, 4.953], [3.284, 13.534, 8.317], [2.506, 5.811, 8.758], [0.889, 9.741, 2.786], [10.653, 7.892, 12.786], [6.319, 5.875, 8.512], [1.232, 12.44, 5.99], [9.107, 0.847, 10.334], [9.222, 0.05, 6.197], [6.961, 13.305, 9.148], [0.579, 14.82, 13.109], [8.713, 9.376, 6.369], [10.222, 12.081, 8.25]]}}, "structure_relaxed_by_dft": {"cubic_cell_side_angstrom": 15.157, "positions_angstrom": {"Ge": [[11.426, 0.91, 9.146], [6.685, 0.089, 5.262], [12.146, 11.394, 13.881], [14.467, 3.046, 7.236], [15.053, 5.206, 8.417], [8.897, 14.136, 2.176], [0.052, 3.117, 4.867], [13.73, 10.46, 7.822], [12.11, 13.771, 8.391], [11.033, 1.629, 4.734], [9.059, 11.804, 10.596]], "Si": [[9.03, 2.815, 1.565], [3.864, 2.526, 4.28], [8.774, 7.579, 11.204], [0.042, 14.684, 6.153], [1.488, 7.876, 7.552], [1.673, 8.765, 14.261], [5.297, 12.046, 7.556], [6.745, 2.241, 1.462], [4.766, 13.467, 10.382], [13.892, 9.622, 1.451], [14.22, 2.544, 1.467], [4.835, 9.039, 1.253], [0.322, 2.106, 13.73], [3.75, 12.128, 0.028], [5.36, 15.157, 13.592], [0.42, 5.805, 12.3], [8.556, 7.13, 5.145], [11.057, 8.732, 6.477], [14.527, 8.625, 14.507], [13.603, 14.523, 11.708], [8.459, 4.389, 10.983], [0.422, 0.813, 4.237], [5.393, 11.553, 13.629]], "Te": [[9.146, 3.451, 3.982], [1.457, 2.814, 0.711], [14.68, 6.798, 6.353], [13.834, 9.995, 12.46], [11.462, 13.705, 12.789], [6.089, 2.307, 14.163], [6.019, 12.623, 5.246], [13.88, 0.244, 2.478], [2.808, 0.319, 3.65], [5.05, 9.501, 7.787], [0.737, 9.618, 9.182], [4.406, 11.294, 2.27], [14.197, 12.92, 9.758], [9.978, 9.969, 14.346], [2.243, 7.589, 12.065], [9.591, 2.738, 12.54], [6.372, 15.076, 2.533], [5.233, 1.957, 6.342], [10.918, 6.347, 5.619], [1.57, 11.294, 14.286], [9.614, 4.558, 15.037], [7.232, 3.224, 9.118], [2.297, 4.415, 4.836], [6.621, 5.637, 5.835], [6.929, 6.06, 12.118], [2.864, 7.479, 0.927], [13.497, 4.212, 3.233], [11.758, 2.866, 7.286], [4.062, 11.36, 11.486], [7.168, 13.367, 13.552], [13.048, 2.599, 14.361], [4.473, 0.592, 11.312], [0.536, 12.449, 3.29], [8.166, 7.051, 2.633], [13.221, 12.027, 1.022], [3.103, 8.907, 5.86], [8.953, 11.647, 1.726], [10.225, 0.706, 0.789], [12.762, 14.128, 5.899], [11.942, 8.768, 8.821], [3.514, 14.626, 0.067], [14.117, 6.135, 14.39], [5.607, 7.838, 3.348], [9.693, 13.086, 4.354], [7.554, 9.571, 10.305], [13.206, 1.698, 10.856], [10.011, 5.94, 9.716], [0.756, 1.029, 8.06], [6.175, 9.227, 14.246], [12.202, 8.338, 2.803], [5.12, 3.849, 2.522], [13.714, 5.841, 10.585], [1.55, 3.511, 12.002], [12.722, 10.076, 5.042], [3.368, 13.527, 8.287], [2.443, 5.785, 8.714], [0.892, 9.75, 2.835], [10.725, 7.825, 12.705], [6.214, 5.864, 8.539], [1.239, 12.442, 6.025], [9.095, 0.877, 10.272], [9.148, 0.195, 6.237], [7.019, 13.182, 9.184], [0.579, 14.781, 13.072], [8.68, 9.474, 6.074], [10.177, 12.097, 8.076]]}}, "run_times": ["melt and quench on a learned NEP in LAMMPS, and an anneal on PET-MAD-S 1.6, 6 runs (100 atoms): 646 to 734 s each on 4 vCPUs (Intel Xeon).", "r²SCAN+rVV10 relaxation in VASP, 6 runs (100 atoms): 830 to 2,381 s each on 16 vCPUs (AMD EPYC, Intel Xeon).", "r²SCAN response to a field in VASP, 3 runs (100 atoms): 3,141 to 4,273 s each on 16 vCPUs (AMD EPYC).", "r²SCAN+rVV10 force constants in VASP, 3 runs (100 atoms): 737 to 939 s each on 16 vCPUs (AMD EPYC).", "r²SCAN+rVV10 elastic constants in VASP, 6 runs (100 atoms): 828 to 2,064 s each on 16 vCPUs (AMD EPYC, Intel Xeon).", "HSE06 levels in VASP, 4 runs (100 atoms): 173 to 218 s each on 16 vCPUs (AMD EPYC, Intel Xeon).", "r²SCAN optical spectrum in VASP, 4 runs (100 atoms): 732 to 1,085 s each on 16 vCPUs (AMD EPYC).", "r²SCAN response to a field in VASP, with no result: 398 s on 16 vCPUs (AMD EPYC)."]}